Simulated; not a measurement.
{"formula": "Bi4O4Se3", "space_group": "Amm2", "property": "surface energy and band edges", "of": {"face": "(1 0 0)", "terminations": ["half a plane of BiO, with Se at 0.99 Å beneath it as cut", "half a plane of BiO, with BiOSe at 1.98 Å beneath it as cut"]}, "method": {"name": "r²SCAN on a slab", "program": "dft"}, "notes": ["The cut leaves half of one plane on each side, and a face that ends in a whole plane can have very different values.", "The cut breaks 7.7 Bi–O (2.31 to 2.46 Å), 7.7 Bi–Se (3.10 to 3.12 Å) and 3.8 Se–Se (3.06 Å) bonds per nm², for the two new faces together.", "The slab's two sides differ, so its energy and stress are their means, and any pair of numbers is in the order of the terminations.", "The slab is bare and stoichiometric. A learned potential (PET-OMat) chose its cut.", "The values leave out spin–orbit coupling.", "The remaining notes are on the crystal's structure and ground state.", "The ground state's two gaps alone don't show whether spin–orbit coupling has inverted the bands.", "Without spin–orbit coupling, the gap in r²SCAN of a compound of Pb, Bi or Po can be far wider than the real one, as it is in PbTe and Bi₂Te₃.", "With spin–orbit coupling a gap in r²SCAN is usually too narrow, unless the bands are inverted, so it needn't be nearer the real one than the gap without."], "caution": "Some of these results are doubtful; see the notes after them.", "structure": {"cell": {"a": 8.379, "b": 3.923, "c": 13.282}, "sites": [["Bi", "2a", 0, 0, 0], ["Bi", "2b", 0.5, 0, 0.0165], ["Bi", "4c", 0.2324, 0, 0.6879], ["O", "2a", 0, 0, 0.5824], ["O", "2b", 0.5, 0, 0.612], ["O", "4c", 0.2402, 0, 0.0848], ["Se", "2a", 0, 0, 0.2969], ["Se", "4c", 0.3542, 0, 0.3516]], "relaxed_in": "r²SCAN", "starting_structure": "a calculated one, made by putting other elements into a structure from the Materials Project or the Crystallography Open Database and relaxing it with the learned potential PET-OMat", "slab": {"atoms": 66, "thickness_A": 25.1, "surface_cell": {"a": 3.92, "b": 13.28, "gamma": 90.0}}}, "values": {"mean_surface_energy_J_per_m2": null, "ionisation_energy_eV": null, "electron_affinity_eV": null}, "ground_state": {"method": "r²SCAN", "program": "dft", "energy_above_hull_meV_per_atom": 49, "magnetic_order": "none"}, "notes_on_the_results": {"notes": ["As cut, the slab has an electric field inside, from a polar cut or from charge that passes between its sides, and it wasn't relaxed. Another termination of this face needn't have one. Such a field tilts a slab's levels, and makes its energy depend on its thickness. So its figures are unreliable, and none is given as a value."], "on_the_method": {"known_error": "None applies, since it gives no value."}}, "run_times": {"this_property": ["The learned potential PET-OMat, first guess at the structure, which DFT may not use (11 atoms): 10 s on 4 vCPUs (AMD EPYC).", "The learned potential PET-OMat, screening and relaxations of candidate slabs, 5 runs (at most 128 atoms): from 65 s (1 face) to 5.3 min (13 faces) on 16 vCPUs (AMD EPYC), summing to 10 min.", "r²SCAN single point, 34 runs: from 13 s (22 atoms, 120 k-points) to 5.8 min (110 atoms, 28 k-points, cell with vacuum) on 16 vCPUs (AMD EPYC), summing to 50 min.", "r²SCAN single point, 7 runs: from 35 s (11 atoms, 320 k-points) to 72 s (11 atoms, 208 k-points) on 4 vCPUs, summing to 5.5 min.", "r²SCAN relaxation in a fixed cell, 7 runs (cell with vacuum): from 39 s (22 atoms, 18 k-points, 8 steps) to 8.4 min (110 atoms, 6 k-points, 13 steps) on 16 vCPUs (AMD EPYC), summing to 17 min.", "r²SCAN single point with band energies, 3 runs (cell with vacuum): from 62 s (33 atoms, 24 k-points, bands at 24 k-points) to 6.3 min (110 atoms, 12 k-points, bands at 17 k-points) on 16 vCPUs (AMD EPYC), summing to 8.5 min.", "r²SCAN single point with band energies, 2 runs (11 atoms, bands at 1 k-point): 23 s (96 k-points) and 25 s (80 k-points) on 4 vCPUs (AMD EPYC).", "HSE06 single point with band energies (11 atoms, 80 k-points, bands at 5 k-points): 1.8 min on 16 vCPUs (AMD EPYC).", "HSE06 single point, 2 runs (22 atoms, 10 k-points, cell with vacuum): 10 to 12 min each on 16 vCPUs (AMD EPYC).", "Together these used 30 vCPU-hours.", "These runs were for 11 cuts of its faces together."]}}